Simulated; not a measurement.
{"material": "amorphous Al₀.₆P₀.₄O₁.₃₈N₀.₃₅ on GaN", "family": "amorphous insulators on GaN and silicon carbide", "design": {"channel": "GaN", "host": "Al", "guest": "P", "share": 0.4, "nitrogen": 0.2}, "what": "one cell of amorphous Al₀.₆P₀.₄O₁.₃₈N₀.₃₅", "formula": "Al27N15O63P18", "method": "Quenched from the melt with the learned potential PET-MAD, which also gave the vibrations, and relaxed with its cell in r²SCAN (our DFT code). The gap with vibrations is from one snapshot, so its difference from the gap at rest is noisy. A gap is at Γ. It passes over one filled level for every 20 anions, and up to as many empty ones that are spread over fewer than ten atoms. The optical permittivity is from r²SCAN in VASP.", "check_against_measurements": {"summary": "Barriers for holes were compared with 18 photoemission values from three groups, mostly of simple oxides on GaN. A change of insulator within one group's values was 0.63 eV off, against 1.03 eV for predicting no change, but among the metal oxides alone it was hardly better than predicting no change. Barriers for electrons failed the same check (1.6 eV off, no better than no change), and oxynitrides, the interface's own dipole and the other properties are unchecked.", "properties": {"barrier for holes": {"bar": "missed, with an error in a change of 0.63 eV, where 0.5 was allowed and predicting no change gives 1.03", "least_change_taken_as_resolved": "0.65 eV"}}, "failed": {"barrier for electrons": "an error in a change of 1.63 eV, against a bar of 0.50 and 1.60 for predicting no change"}}, "known_limit": "Against 12 measured cases on GaN and SiC, ten of this method's conduction edges were within about 0.8 eV, as often high as low. MgO's was about 3 eV too low, and that of an oxide of Al and Ti 1.5 eV too high. So a change in the barrier for electrons between insulators was no better than predicting none.", "caveats": ["By our own rule, a cell is partly crystallised if its cations' strongest Bragg peak is over half a perfect crystal's. Glassy ones have 0.15 to 0.4 of it, and some lie between.", "The hybrid's gaps of these glasses can miss those of real films by about 2 eV either way. Silica's is 9.9 eV against a measured 8.9 (Afanas'ev and Stesmans, 2000), and MgO's barriers on GaN are 2.3 eV for holes and 0.1 for electrons, against a measured 1.2 and 2.8 (Supardan and colleagues, 2019)."], "quench_ps": 14.4, "partly_crystallised": false, "density_g_cm3": 2.57, "optical_permittivity_zz": 2.492, "gap_ev": {"r2scan": 4.705, "hse06": 5.726, "dielectric_dependent_pbe0": 7.931, "dielectric_dependent_pbe0_with_vibrations": 7.267}, "cations": {"Al": {"anions_around": 4.296, "median_bond_angstrom": 1.798}, "P": {"anions_around": 4.0, "median_bond_angstrom": 1.548}}, "largest_force_left_ev_angstrom": 0.035, "structure_from_learned_potential": {"lattice_angstrom": [[11.739, 0.0, 0.0], [0.0, 11.739, 0.0], [0.0, 0.0, 11.739]], "sites_fractional": [["O", 0.6513, 0.0651, 0.1178], ["O", 0.2366, 0.6111, 0.6105], ["O", 0.4241, 0.0578, 0.0861], ["N", 0.5792, 0.6261, 0.8874], ["Al", 0.828, 0.363, 0.8211], ["O", 0.9513, 0.2011, 0.1896], ["O", 0.7894, 0.2998, 0.3254], ["Al", 0.4389, 0.5215, 0.9205], ["Al", 0.6179, 0.1816, 0.6161], ["O", 0.8415, 0.8114, 0.0801], ["O", 0.5829, 0.5263, 0.6668], ["O", 0.2565, 0.7292, 0.4075], ["P", 0.5429, 0.8434, 0.6314], ["Al", 0.8847, 0.8581, 0.8001], ["O", 0.101, 0.8862, 0.5053], ["Al", 0.1942, 0.0574, 0.8072], ["O", 0.9697, 0.6142, 0.0384], ["O", 0.1963, 0.5678, 0.0568], ["O", 0.4216, 0.8451, 0.0918], ["Al", 0.1923, 0.9592, 0.5977], ["O", 0.6093, 0.8805, 0.5229], ["O", 0.8373, 1.0, 0.8281], ["O", 0.308, 0.9909, 0.4848], ["Al", 0.5017, 0.239, 0.3081], ["O", 0.8394, 0.3884, 0.6784], ["O", 0.2689, 0.0725, 0.674], ["Al", 0.2849, 0.0588, 0.3487], ["O", 0.5339, 0.3229, 0.1903], ["N", 0.4746, 0.1773, 0.5734], ["N", 0.1469, 0.1385, 0.3576], ["O", 0.4902, 0.4067, 0.821], ["Al", 0.548, 0.1006, 0.0139], ["P", 0.2548, 0.6454, 0.3082], ["O", 0.8506, 0.88, 0.4493], ["O", 0.556, 0.246, 0.993], ["O", 0.0824, 0.006, 0.6991], ["Al", 0.8494, 0.3041, 0.1841], ["P", 0.4094, 0.2894, 0.5265], ["O", 0.4572, 0.833, 0.8613], ["N", 0.0705, 0.2353, 0.5496], ["Al", 0.1759, 0.7335, 0.5323], ["O", 0.0165, 0.8228, 0.8648], ["P", 0.7655, 0.5629, 0.4116], ["O", 0.269, 0.7206, 0.2028], ["N", 0.74, 0.6226, 0.0436], ["O", 0.6972, 0.4702, 0.4719], ["P", 0.4124, 0.9537, 0.1626], ["O", 0.1778, 0.4176, 0.7626], ["P", 0.8457, 0.9678, 0.3445], ["O", 0.4047, 0.6457, 0.0096], ["Al", 0.7421, 0.3776, 0.5759], ["O", 0.0712, 0.8436, 0.0743], ["Al", 0.0997, 0.3366, 0.8498], ["Al", 0.971, 0.8292, 0.5307], ["O", 0.7906, 0.7683, 0.8782], ["O", 0.6164, 0.3287, 0.6634], ["O", 0.3575, 0.5821, 0.7877], ["N", 0.6355, 0.1383, 0.3262], ["O", 0.6377, 0.8158, 0.0232], ["P", 0.6401, 0.0229, 0.2408], ["Al", 0.9873, 0.47, 0.018], ["O", 0.7188, 0.2333, 0.5083], ["O", 0.7471, 0.6757, 0.4776], ["O", 0.6576, 0.7861, 0.6916], ["O", 0.7327, 0.5682, 0.2852], ["Al", 0.0041, 0.1154, 0.2958], ["P", 0.2315, 0.4439, 0.0586], ["O", 0.5527, 0.0233, 0.8868], ["N", 0.4028, 0.3936, 0.6225], ["N", 0.3289, 0.5296, 0.3196], ["P", 0.8067, 0.1121, 0.769], ["O", 0.5222, 0.9563, 0.2478], ["O", 0.0279, 0.694, 0.4916], ["Al", 0.9995, 0.6155, 0.3658], ["Al", 0.9711, 0.743, 0.1137], ["Al", 0.8337, 0.5765, 0.1689], ["N", 0.7341, 0.9373, 0.2794], ["O", 0.7263, 0.3145, 0.0969], ["O", 0.8941, 0.1425, 0.6789], ["O", 0.2879, 0.2456, 0.5034], ["O", 0.8743, 0.8237, 0.6486], ["O", 0.929, 0.6783, 0.2447], ["O", 0.2257, 0.3921, 0.1806], ["Al", 0.7446, 0.8059, 0.5544], ["P", 0.4549, 0.9598, 0.827], ["O", 0.8914, 0.5267, 0.4174], ["Al", 0.5043, 0.7563, 0.9845], ["P", 0.7524, 0.7576, 0.0032], ["O", 0.2145, 0.7777, 0.941], ["N", 0.4671, 0.7334, 0.6422], ["O", 0.3439, 0.0165, 0.8574], ["P", 0.1107, 0.8587, 0.9493], ["O", 0.9587, 0.3893, 0.8908], ["N", 0.1311, 0.5714, 0.2995], ["N", 0.8546, 0.1, 0.3904], ["O", 0.1248, 0.3844, 0.0019], ["N", 0.5735, 0.4628, 0.0279], ["O", 0.392, 0.1492, 0.3112], ["O", 0.9623, 0.9622, 0.2848], ["O", 0.3068, 0.9546, 0.2359], ["Al", 0.2752, 0.6985, 0.0565], ["Al", 0.3258, 0.7044, 0.6968], ["Al", 0.2778, 0.4878, 0.6889], ["P", 0.1521, 0.2465, 0.4484], ["N", 0.4842, 0.9574, 0.6872], ["O", 0.9037, 0.4397, 0.1436], ["O", 0.2384, 0.8192, 0.6518], ["O", 0.7418, 0.4682, 0.8841], ["N", 0.1551, 0.368, 0.3871], ["O", 0.6927, 0.0933, 0.7047], ["O", 0.7936, 0.2145, 0.8499], ["Al", 0.0429, 0.1512, 0.6703], ["Al", 0.5724, 0.6587, 0.7357], ["O", 0.4769, 0.334, 0.4239], ["O", 0.3379, 0.4202, 0.9923], ["Al", 0.3904, 0.0531, 0.5941], ["P", 0.5982, 0.3371, 0.078], ["P", 0.5184, 0.4168, 0.697], ["P", 0.6625, 0.5416, 0.9589], ["P", 0.2128, 0.4553, 0.3085], ["P", 0.752, 0.1897, 0.383], ["O", 0.1092, 0.1924, 0.8097], ["O", 0.1417, 0.9822, 0.929]]}, "structure_after_r2scan": {"lattice_angstrom": [[11.941, 0.24, -0.01], [0.24, 11.636, -0.01], [-0.01, -0.01, 11.648]], "sites_fractional": [["O", 0.6502, 0.0605, 0.1156], ["O", 0.241, 0.6113, 0.6086], ["O", 0.4275, 0.0594, 0.0874], ["N", 0.5794, 0.6252, 0.8867], ["Al", 0.8279, 0.3595, 0.8218], ["O", 0.9489, 0.1968, 0.1901], ["O", 0.781, 0.2994, 0.3217], ["Al", 0.4401, 0.5208, 0.9225], ["Al", 0.615, 0.1745, 0.6134], ["O", 0.8368, 0.8099, 0.0796], ["O", 0.5811, 0.5193, 0.667], ["O", 0.2568, 0.7302, 0.4094], ["P", 0.5448, 0.8418, 0.6306], ["Al", 0.8865, 0.8536, 0.8035], ["O", 0.0996, 0.8865, 0.5081], ["Al", 0.1931, 0.0573, 0.8071], ["O", 0.9655, 0.6117, 0.0416], ["O", 0.1976, 0.5766, 0.0546], ["O", 0.4295, 0.8442, 0.0943], ["Al", 0.1939, 0.961, 0.5947], ["O", 0.6115, 0.8817, 0.5241], ["O", 0.8405, 0.9977, 0.8302], ["O", 0.3076, 0.9912, 0.4822], ["Al", 0.4978, 0.2393, 0.3079], ["O", 0.8318, 0.3863, 0.6786], ["O", 0.2685, 0.0723, 0.6736], ["Al", 0.286, 0.0627, 0.3468], ["O", 0.5337, 0.3228, 0.1913], ["N", 0.4729, 0.1733, 0.5716], ["N", 0.1458, 0.1394, 0.3571], ["O", 0.4914, 0.4041, 0.8251], ["Al", 0.5471, 0.1003, 0.013], ["P", 0.2559, 0.6458, 0.3096], ["O", 0.8521, 0.8817, 0.4532], ["O", 0.5552, 0.2463, 0.9932], ["O", 0.0863, 0.0083, 0.6981], ["Al", 0.8458, 0.3016, 0.1826], ["P", 0.4064, 0.2887, 0.5269], ["O", 0.4561, 0.8326, 0.8614], ["N", 0.0698, 0.2399, 0.5494], ["Al", 0.1755, 0.7348, 0.5337], ["O", 0.0201, 0.8221, 0.8639], ["P", 0.7727, 0.5633, 0.4127], ["O", 0.276, 0.7213, 0.205], ["N", 0.738, 0.6217, 0.0444], ["O", 0.7047, 0.4728, 0.4721], ["P", 0.4193, 0.9543, 0.1643], ["O", 0.1775, 0.4238, 0.7631], ["P", 0.8473, 0.9672, 0.3455], ["O", 0.4072, 0.6471, 0.0098], ["Al", 0.7321, 0.376, 0.5798], ["O", 0.0645, 0.844, 0.0747], ["Al", 0.0998, 0.3412, 0.8455], ["Al", 0.9722, 0.8319, 0.5352], ["O", 0.7951, 0.7632, 0.8768], ["O", 0.612, 0.3207, 0.6657], ["O", 0.3601, 0.5829, 0.7868], ["N", 0.6334, 0.1368, 0.326], ["O", 0.6371, 0.8177, 0.0145], ["P", 0.6422, 0.0207, 0.2403], ["Al", 0.9826, 0.4664, 0.017], ["O", 0.7114, 0.2334, 0.5063], ["O", 0.7541, 0.6769, 0.4798], ["O", 0.6582, 0.7823, 0.6922], ["O", 0.7383, 0.5712, 0.2862], ["Al", 0.0042, 0.1127, 0.2986], ["P", 0.23, 0.4501, 0.0547], ["O", 0.5455, 0.0252, 0.884], ["N", 0.4019, 0.392, 0.6266], ["N", 0.3267, 0.5247, 0.3215], ["P", 0.8093, 0.1095, 0.7671], ["O", 0.5278, 0.9553, 0.2499], ["O", 0.0304, 0.6944, 0.4951], ["Al", 0.0004, 0.6175, 0.368], ["Al", 0.9683, 0.7436, 0.1142], ["Al", 0.8358, 0.5788, 0.1687], ["N", 0.7395, 0.9356, 0.2785], ["O", 0.7242, 0.3088, 0.0961], ["O", 0.8959, 0.1395, 0.6781], ["O", 0.2862, 0.2514, 0.5046], ["O", 0.8752, 0.823, 0.6518], ["O", 0.9275, 0.6805, 0.2466], ["O", 0.2241, 0.3962, 0.177], ["Al", 0.7479, 0.8068, 0.5575], ["P", 0.4507, 0.9599, 0.8271], ["O", 0.8977, 0.5253, 0.4165], ["Al", 0.5062, 0.7548, 0.9837], ["P", 0.7516, 0.7562, 0.0009], ["O", 0.2161, 0.7846, 0.9455], ["N", 0.472, 0.7324, 0.6384], ["O", 0.3393, 0.0164, 0.8599], ["P", 0.1083, 0.862, 0.9511], ["O", 0.958, 0.387, 0.8879], ["N", 0.1327, 0.5788, 0.2983], ["N", 0.8513, 0.1, 0.3907], ["O", 0.1254, 0.3931, 0.9972], ["N", 0.574, 0.4637, 0.03], ["O", 0.3896, 0.1531, 0.3108], ["O", 0.9635, 0.9586, 0.2882], ["O", 0.3147, 0.9566, 0.2365], ["Al", 0.2792, 0.7014, 0.0576], ["Al", 0.3324, 0.7038, 0.6902], ["Al", 0.2786, 0.4892, 0.6921], ["P", 0.1486, 0.2498, 0.4469], ["N", 0.4818, 0.9565, 0.6869], ["O", 0.8991, 0.4358, 0.1405], ["O", 0.2427, 0.8203, 0.6498], ["O", 0.7413, 0.4633, 0.8889], ["N", 0.1517, 0.3713, 0.3832], ["O", 0.6987, 0.0891, 0.7007], ["O", 0.7928, 0.2124, 0.8492], ["Al", 0.0419, 0.1539, 0.6691], ["Al", 0.5756, 0.6551, 0.7333], ["O", 0.4728, 0.3345, 0.4253], ["O", 0.3365, 0.4224, 0.9904], ["Al", 0.3874, 0.0527, 0.5922], ["P", 0.5981, 0.3355, 0.0792], ["P", 0.516, 0.4129, 0.6997], ["P", 0.6618, 0.5402, 0.9615], ["P", 0.211, 0.4576, 0.3068], ["P", 0.7469, 0.1901, 0.3808], ["O", 0.1093, 0.1962, 0.8073], ["O", 0.1341, 0.9864, 0.9301]]}, "run_times": ["r²SCAN and HSE06 on the channel's crystal in our DFT code (4 atoms): 11 s on 16 vCPUs (Intel Xeon).", "melt, quench and vibrations of the glass with PET-MAD, 6 runs (123 atoms): 1,930 to 3,199 s each on 4 vCPUs (AMD EPYC).", "r²SCAN relaxation of the glass in our DFT code, 4 runs (123 atoms): 199 to 381 s each on 16 vCPUs (Intel Xeon).", "levels of the glass in our DFT code, once with HSE06 and twice with dielectric-dependent PBE0, 4 runs (123 atoms): 286 to 351 s each on 16 vCPUs (Intel Xeon).", "r²SCAN relaxation of the glass in our DFT code, with no result, 2 runs: 347 to 522 s each on 16 vCPUs (Intel Xeon).", "melt and quench of the insulator on the channel with PET-MAD, 10 runs (299 atoms): 943 to 1,891 s each on 16 vCPUs (AMD EPYC, Intel Xeon).", "r²SCAN relaxation of the stack in our DFT code, 10 runs (389 atoms): 384 to 1,148 s each on 16 vCPUs (Intel Xeon)."]}